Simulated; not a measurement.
{"formula": "V3CAs", "space_group": "Cmcm", "property": "electron–phonon coupling and superconductivity", "method": {"name": "An attempt at harmonic phonons and their coupling to the electrons by linear response in r²SCAN, without spin–orbit coupling", "program": "dft", "known_error": "In our tests, several metals that have been made had an imaginary phonon in PBEsol, and of the 48 that didn't, three had one in r²SCAN."}, "values": {"electron_phonon_coupling_lambda": null, "superconducting_temperature_K": null}, "structure": {"cell": {"a": 3.13, "b": 10.026, "c": 7.634}, "sites": [["V", "4c", 0, 0.0453, 0.25], ["V", "8f", 0, 0.3732, 0.052], ["C", "4a", 0, 0, 0], ["As", "4c", 0, 0.7418, 0.25]], "relaxed_in": "r²SCAN", "starting_structure": "a measured one from the Crystallography Open Database"}, "ground_state": {"method": "r²SCAN", "program": "dft", "energy_above_hull_meV_per_atom": 23, "magnetic_order": "none"}, "notes_on_the_results": {"notes": ["No value is given. In r²SCAN it has an imaginary harmonic phonon, of 7.7i meV at q = (0.33, 1, 0) in the reciprocal axes of the cell that is given. The crystal may distort, or be held by its atoms' own motion, or the functional may be wrong. In that phonon, V has 75% of the atoms' mean square displacement and As 18%. That displacement is 77% along b and 20% along a. Of the mean square motion between V and its nearest neighbours (C), 3% is along the bonds and the rest across them."]}, "run_times": {"this_property": ["r²SCAN single point, 2 runs (10 atoms): 5 s (96 k-points) and 14 s (800 k-points) on 4 vCPUs.", "r²SCAN relaxation (10 atoms, 324 k-points, 3 steps): 26 s on 4 vCPUs (Intel Xeon Platinum 8124M).", "r²SCAN DFPT electron–phonon coupling with its ground state, Boltzmann resistivity and Eliashberg equations, stopped early after an imaginary phonon (10 atoms, 324 k-points, 12-point q-mesh): 3.0 min on 60 vCPUs (Intel Xeon).", "Together these used 3.1 vCPU-hours."]}}